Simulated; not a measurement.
{"material": "amorphous SiO₂/largely crystalline HfO₂ with an oxide layer of 75% P and 25% In", "family": "dipole layers between amorphous silica and largely crystalline hafnia", "design": {"dopant": "P", "codopant": "In", "share": 25}, "added_cations_1e14_per_cm2": {"In": 1.81, "P": 5.44}, "method": "Learned potentials made this structure. NEP89 quenched the two films, and PET-MAD relaxed them, and then, with every mass set to 25 u, melted the middle of the stack at 5000 K, held it at 3200 K for 4.5 ps, cooled it to 1400 K in 9 ps and then to 100 K, and relaxed it. r²SCAN at 500 eV (PAW, Γ point, dipole correction) then relaxed it for up to 12 steps, towards 0.12 eV/Å. Atoms tagged 0 stayed where the potentials put them, and those tagged 2 moved as one body. The undoped stacks' and crystalline oxides' values were calculated beforehand in the DFT code, with the same PAW files. A threshold shift is the vacuum step of a blank, which is the same stack with a layer of HfO₂, less this stack's. In trials with P alone, no chain of bonds joined the silica to the hafnia in 3 of 16 cells. The shift of such a cell is that of two separate faces with the oxide between them, and not of a bonded gate stack.", "check_against_measurements": "This method missed its check: for six elements, differences between mean shifts were 0.32 V off, where 0.25 was allowed and predicting no change gives 0.44. That supports a large change's direction, and not its size. The other quantities are unchecked. No measured shift was compared for In. No measured shift was compared for P.", "limits": "There is no silicon channel, gate metal or fixed charge, and the layer was put at the interface by hand. The potentials have no explicit long-range electrostatics. PET-MAD's energies favour large dipoles more than r²SCAN's do, so it probably exaggerates differences between layers. The slab's free faces can set its gap. The melt's height is fixed by an assumed volume for each oxide, which the added thickness mostly repeats.", "note": "This is one small glass. Its step scatters from glass to glass by 0.6 to 1.2 V, depending on the layer, so only the mean of many is a prediction. A state's shares are as the DFT code divides it among the atoms, and another division would give other shares.", "zero_of_the_shifts": "The blank only adds HfO₂ to HfO₂, which should shift nothing, yet its vacuum step lies 0.26 ± 0.05 V from that of the stack with no layer, for an unknown cause. So the zero of these shifts is unsure by about that much, and those from the blank were mostly more negative than the measured ones.", "threshold_shift_of_all_cells_V": {"mean": -0.354, "standard_error": 0.098, "cells": 124, "mean_from_the_stack_with_no_layer": -0.081}, "r2SCAN": {"vacuum_step_hafnia_less_silica_eV": -0.471, "slab_gap_eV": 3.194, "highest_filled_state_shares": {"Si": 0.0, "O": 0.95, "Hf": 0.0, "In": 0.01, "P": 0.03}, "lowest_empty_state_shares": {"Si": 0.0, "O": 0.39, "Hf": 0.61, "In": 0.0, "P": 0.0}, "threshold_shift_V": 0.075, "largest_force_left_eV_per_angstrom": 0.072, "dopants": {"In": {"effective_coordination_number": 3.54, "oxygen_bond_angstrom": 2.031, "share_of_its_oxygens_on_Si": 0.0, "share_of_its_oxygens_on_Hf": 0.57}, "P": {"effective_coordination_number": 3.93, "oxygen_bond_angstrom": 1.534, "share_of_its_oxygens_on_Si": 0.04, "share_of_its_oxygens_on_Hf": 0.74}}, "Si_O_Si_bridges": 47, "oxygens_on_one_Si": 2, "O_O_bonds": 0}, "structure_from_the_learned_potentials": {"cell_angstrom": [10.5, 10.5, 31.0], "elements": "Si O O Si Si Si Si O O Si Si O Si O O O O O O Si O O Si O O O O Si O Si O Si O O O O O O Si O O O Si O Si O Si Si O Si O Si Si O O Si O O O O O O O Si O Si O O O O O O O O O O Hf O O O O O O Hf Hf O Hf Hf Hf Hf O Hf O O Hf Hf Hf O O O O O O Hf Hf O O O O O O O Hf O O Hf O O O O O Hf O Hf O O O O O O O Hf O Hf O Hf Hf O O O Hf O Hf Hf In O O In O O P P O O O O O O O O O O O P O O O P P P", "tags": "11100111110010101000110110011010100010101011100001110010100110110111010111121121121111111211121121112122112111212211122121112212122112112111221111111111111111111111111111", "positions_angstrom": [[0.474, 0.946, 13.127], [4.161, 4.31, 10.75], [3.454, 8.078, 11.625], [3.596, 3.694, 6.63], [5.059, 10.08, 8.45], [7.462, 4.686, 12.185], [1.608, 5.268, 12.9], [0.542, 1.583, 18.758], [10.112, 10.454, 12.231], [1.976, 7.53, 11.314], [6.963, 6.134, 8.218], [6.933, 4.547, 8.508], [10.002, 9.474, 10.967], [4.485, 0.013, 5.24], [1.169, 3.652, 17.671], [4.47, 0.942, 7.754], [10.416, 2.399, 13.508], [0.477, 1.61, 7.897], [4.698, 9.013, 7.302], [1.615, 8.083, 7.089], [3.174, 4.891, 13.099], [10.22, 5.76, 9.374], [4.222, 6.594, 6.583], [8.568, 4.288, 13.298], [7.783, 3.771, 10.856], [10.227, 4.294, 7.239], [6.672, 10.283, 8.617], [4.615, 9.151, 11.327], [4.164, 2.52, 12.702], [5.058, 1.201, 6.237], [7.658, 10.155, 16.378], [3.952, 9.093, 5.839], [9.943, 10.452, 9.689], [4.401, 7.62, 5.302], [2.312, 8.982, 5.88], [0.42, 6.954, 7.017], [2.076, 6.339, 10.195], [8.428, 6.353, 7.515], [4.26, 3.104, 9.648], [5.656, 6.439, 7.326], [0.884, 8.617, 10.866], [4.059, 3.789, 8.178], [3.409, 1.368, 11.85], [3.365, 1.875, 10.28], [7.185, 3.249, 9.431], [4.502, 2.638, 5.786], [7.608, 0.792, 7.718], [0.862, 3.185, 7.714], [8.03, 2.126, 8.589], [7.343, 7.614, 11.002], [1.47, 6.862, 12.708], [1.039, 5.081, 10.064], [9.959, 5.845, 7.756], [2.048, 3.235, 6.614], [8.682, 8.527, 11.01], [10.395, 0.1, 8.151], [6.914, 7.108, 9.518], [1.39, 3.783, 9.141], [3.802, 5.15, 5.982], [4.414, 9.553, 9.782], [4.279, 0.021, 12.105], [8.996, 0.065, 7.289], [0.643, 4.87, 14.156], [4.389, 4.085, 12.358], [0.916, 9.347, 7.89], [9.833, 3.757, 14.152], [5.773, 2.524, 9.724], [6.069, 8.471, 11.625], [6.688, 1.162, 6.402], [0.914, 4.54, 11.597], [2.917, 7.122, 7.498], [7.604, 6.279, 11.886], [3.444, 0.14, 21.517], [8.781, 3.651, 18.584], [8.885, 9.722, 21.202], [6.721, 0.196, 25.76], [4.317, 5.417, 16.493], [6.954, 7.665, 17.201], [8.651, 5.973, 24.12], [0.513, 7.86, 21.362], [0.866, 0.118, 14.518], [9.915, 3.932, 23.379], [8.499, 0.501, 14.143], [8.852, 8.516, 16.509], [0.216, 5.427, 16.515], [8.061, 0.694, 19.344], [9.882, 10.362, 19.47], [2.262, 8.989, 20.708], [0.071, 2.344, 22.386], [5.249, 5.773, 24.63], [8.641, 6.91, 21.687], [5.564, 2.285, 22.825], [5.654, 2.325, 18.668], [3.561, 9.364, 24.588], [6.931, 10.007, 20.869], [10.302, 5.887, 22.797], [7.588, 7.551, 23.414], [1.374, 3.246, 21.08], [9.341, 2.504, 20.835], [6.791, 4.097, 20.901], [6.633, 4.774, 25.604], [8.29, 7.908, 14.78], [0.353, 7.474, 23.884], [5.481, 9.815, 24.57], [1.997, 7.845, 17.474], [6.558, 8.274, 21.742], [7.395, 2.639, 23.67], [6.229, 5.991, 22.893], [2.748, 7.199, 19.48], [3.184, 7.965, 22.119], [1.973, 2.436, 23.505], [8.991, 8.653, 18.742], [2.725, 0.508, 23.332], [6.047, 7.843, 24.74], [7.852, 6.288, 19.154], [10.482, 3.846, 19.553], [5.712, 9.582, 19.223], [6.366, 0.228, 22.953], [4.607, 4.06, 23.607], [6.307, 5.241, 17.394], [3.494, 6.504, 25.132], [2.835, 4.033, 22.44], [0.259, 7.536, 16.428], [9.886, 7.148, 19.804], [8.53, 9.23, 24.031], [9.874, 0.764, 23.475], [10.197, 5.293, 20.844], [8.886, 2.36, 25.709], [9.666, 3.86, 15.733], [1.822, 5.599, 23.097], [4.441, 1.25, 24.156], [4.26, 1.435, 19.924], [6.73, 1.769, 15.348], [8.163, 0.888, 24.59], [6.102, 1.409, 20.939], [10.194, 9.276, 22.778], [8.287, 4.015, 24.805], [4.066, 2.683, 21.429], [0.774, 10.493, 21.156], [8.72, 6.095, 16.856], [2.444, 7.632, 23.888], [1.44, 9.563, 23.636], [6.744, 6.06, 20.955], [7.473, 2.658, 19.632], [5.25, 2.075, 16.637], [6.113, 10.012, 14.438], [4.184, 3.61, 15.929], [6.275, 8.022, 14.827], [0.915, 8.759, 19.012], [1.9, 1.155, 12.377], [4.574, 9.541, 18.168], [1.03, 0.02, 16.022], [3.81, 5.163, 18.511], [2.981, 2.122, 18.423], [10.272, 10.25, 16.807], [4.757, 0.088, 17.103], [5.921, 4.483, 12.71], [2.15, 9.555, 16.342], [0.289, 5.836, 18.526], [4.164, 8.206, 17.546], [3.433, 5.281, 20.962], [2.304, 6.069, 16.516], [5.164, 6.705, 19.925], [3.79, 6.057, 19.724], [1.575, 1.487, 16.426], [4.955, 6.586, 15.079], [3.361, 10.012, 19.093], [7.401, 6.257, 17.633], [7.314, 0.364, 15.015], [1.596, 2.193, 17.83]]}, "structure_after_r2SCAN": {"cell_angstrom": [10.5, 10.5, 31.0], "elements": "Si O O Si Si Si Si O O Si Si O Si O O O O O O Si O O Si O O O O Si O Si O Si O O O O O O Si O O O Si O Si O Si Si O Si O Si Si O O Si O O O O O O O Si O Si O O O O O O O O O O Hf O O O O O O Hf Hf O Hf Hf Hf Hf O Hf O O Hf Hf Hf O O O O O O Hf Hf O O O O O O O Hf O O Hf O O O O O Hf O Hf O O O O O O O Hf O Hf O Hf Hf O O O Hf O Hf Hf In O O In O O P P O O O O O O O O O O O P O O O P P P", "tags": "11100111110010101000110110011010100010101011100001110010100110110111010111121121121111111211121121112122112111212211122121112212122112112111221111111111111111111111111111", "positions_angstrom": [[0.444, 0.863, 13.072], [4.114, 4.286, 10.752], [3.413, 8.074, 11.641], [3.596, 3.694, 6.63], [5.059, 10.08, 8.45], [7.4, 4.644, 12.188], [1.532, 5.219, 12.908], [0.352, 1.238, 18.762], [10.021, 10.396, 12.217], [1.944, 7.499, 11.34], [6.963, 6.134, 8.218], [6.933, 4.547, 8.508], [9.961, 9.425, 10.949], [4.485, 0.013, 5.24], [0.982, 3.339, 17.724], [4.47, 0.942, 7.754], [10.362, 2.308, 13.428], [0.477, 1.61, 7.897], [4.698, 9.013, 7.302], [1.615, 8.083, 7.089], [3.098, 4.837, 13.109], [10.211, 5.758, 9.372], [4.222, 6.594, 6.583], [8.492, 4.212, 13.298], [7.748, 3.755, 10.855], [10.227, 4.294, 7.239], [6.672, 10.283, 8.617], [4.588, 9.127, 11.318], [4.081, 2.486, 12.69], [5.058, 1.201, 6.237], [7.478, 9.921, 16.394], [3.952, 9.093, 5.839], [9.932, 10.42, 9.682], [4.401, 7.62, 5.302], [2.312, 8.982, 5.88], [0.42, 6.954, 7.017], [2.067, 6.315, 10.218], [8.428, 6.353, 7.515], [4.24, 3.092, 9.643], [5.656, 6.439, 7.326], [0.845, 8.574, 10.876], [4.059, 3.789, 8.178], [3.369, 1.33, 11.814], [3.345, 1.85, 10.249], [7.168, 3.242, 9.425], [4.502, 2.638, 5.786], [7.608, 0.792, 7.718], [0.862, 3.185, 7.714], [8.03, 2.126, 8.589], [7.305, 7.574, 11.011], [1.429, 6.821, 12.728], [1.022, 5.07, 10.066], [9.959, 5.845, 7.756], [2.048, 3.235, 6.614], [8.649, 8.474, 10.988], [10.395, 0.1, 8.151], [6.89, 7.088, 9.521], [1.39, 3.783, 9.141], [3.802, 5.15, 5.982], [4.408, 9.522, 9.769], [4.268, 0.008, 12.078], [8.996, 0.065, 7.289], [0.542, 4.782, 14.13], [4.322, 4.05, 12.361], [0.916, 9.347, 7.89], [9.766, 3.64, 14.106], [5.755, 2.519, 9.714], [6.032, 8.432, 11.615], [6.688, 1.162, 6.402], [0.86, 4.515, 11.585], [2.917, 7.122, 7.498], [7.548, 6.238, 11.895], [3.244, -0.276, 21.518], [8.563, 3.314, 18.578], [8.672, 9.374, 21.222], [6.482, -0.203, 25.756], [4.137, 5.189, 16.471], [6.771, 7.415, 17.21], [8.412, 5.574, 24.116], [0.304, 7.53, 21.346], [0.832, 0.01, 14.442], [9.676, 3.533, 23.375], [8.379, 0.365, 14.214], [8.68, 8.293, 16.515], [0.066, 5.186, 16.551], [7.83, 0.332, 19.36], [9.672, 10.066, 19.54], [2.044, 8.621, 20.724], [-0.148, 1.934, 22.383], [5.009, 5.374, 24.626], [8.437, 6.583, 21.711], [5.311, 1.911, 22.841], [5.455, 2.008, 18.679], [3.322, 8.965, 24.584], [6.719, 9.668, 20.905], [10.063, 5.476, 22.804], [7.348, 7.152, 23.41], [1.123, 2.902, 21.093], [9.127, 2.111, 20.821], [6.6, 3.768, 20.881], [6.394, 4.375, 25.6], [8.101, 7.682, 14.799], [0.114, 7.075, 23.88], [5.242, 9.416, 24.566], [1.795, 7.632, 17.475], [6.347, 7.91, 21.712], [7.156, 2.24, 23.666], [5.992, 5.612, 22.871], [2.534, 6.872, 19.464], [2.947, 7.555, 22.119], [1.734, 2.037, 23.501], [8.786, 8.368, 18.741], [2.486, 0.109, 23.328], [5.807, 7.444, 24.736], [7.645, 5.999, 19.145], [10.25, 3.514, 19.56], [5.343, 9.443, 19.305], [6.127, -0.171, 22.949], [4.368, 3.661, 23.603], [6.113, 4.994, 17.361], [3.255, 6.105, 25.128], [2.596, 3.644, 22.412], [0.068, 7.28, 16.465], [9.659, 6.831, 19.803], [8.29, 8.831, 24.027], [9.634, 0.365, 23.471], [9.922, 4.951, 20.84], [8.646, 1.961, 25.705], [9.606, 3.63, 15.688], [1.582, 5.2, 23.093], [4.202, 0.851, 24.152], [4.099, 1.034, 19.916], [6.564, 1.567, 15.416], [7.924, 0.49, 24.586], [5.92, 1.09, 20.973], [9.954, 8.875, 22.801], [8.048, 3.616, 24.801], [3.82, 2.268, 21.429], [0.573, 10.193, 21.208], [8.533, 5.814, 16.852], [2.205, 7.233, 23.884], [1.2, 9.164, 23.632], [6.529, 5.715, 20.933], [7.27, 2.311, 19.632], [5.027, 1.842, 16.648], [5.994, 9.835, 14.415], [3.986, 3.383, 15.899], [6.082, 7.845, 14.857], [0.683, 8.46, 19.027], [1.856, 1.062, 12.304], [4.295, 9.282, 18.15], [0.904, -0.212, 15.941], [3.624, 4.849, 18.474], [2.798, 1.823, 18.488], [10.118, 9.991, 16.655], [4.508, -0.164, 17.103], [5.859, 4.438, 12.71], [1.982, 9.268, 16.237], [0.071, 5.512, 18.558], [3.994, 7.922, 17.543], [3.163, 4.898, 20.913], [2.123, 5.841, 16.554], [4.925, 6.354, 19.958], [3.557, 5.708, 19.706], [1.459, 1.209, 16.461], [4.777, 6.386, 15.073], [3.015, 9.682, 19.007], [7.215, 5.999, 17.612], [7.173, 0.183, 15.047], [1.422, 1.886, 17.877]]}, "run_times": ["melt and quench of 2 cells with the learned potential PET-MAD, 64 runs (170 atoms): 2,141 to 4,055 s each on 4 vCPUs (AMD EPYC, Intel Xeon).", "r²SCAN relaxation, 128 runs (170 atoms): 120 to 1,456 s each on 16 vCPUs (AMD EPYC, Intel Xeon).", "HSE06 single point, 4 runs (170 atoms): 403 to 1,291 s each on 16 vCPUs (AMD EPYC, Intel Xeon)."]}